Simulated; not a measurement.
{"formula": "FrRbVS3", "space_group": "C2/m", "property": "electric field gradients and quadrupole couplings", "method": {"name": "r²SCAN+rVV10", "program": "dft", "known_error": "In our tests on 74 crystals, 83 quadrupole couplings of various elements lay typically 10% from the measured ones, and within 25% four times in five, though small ones can be far off."}, "notes": ["The gradients are for atoms at rest. Vzz is the tensor's principal value of largest size. A coupling is the size of eQVzz/h, for the isotope's tabulated quadrupole moment Q (Stone, IAEA, INDC(NDS)-0833, 2021). A site's number counts its element's sites in the structure's order.", "We haven't compared a gradient at Fr with measurement, so the known error doesn't cover it.", "The values leave out spin–orbit coupling.", "The remaining notes are on the crystal's structure and ground state.", "Nearly all the compounds of Fr from which the hull is built are copies of like elements' compounds, so a missing competing phase is likelier than usual."], "caution": "Some of these results are doubtful; see the notes after them.", "structure": {"cell": {"a": 13.677, "b": 7.113, "c": 9.94, "beta": 127.9}, "sites": [["Fr", "4i", 0.2069, 0, 0.8194], ["Rb", "4i", 0.4207, 0, 0.6514], ["V", "4i", 0.1088, 0, 0.1681], ["S", "4g", 0, 0.2456, 0], ["S", "4i", 0.1132, 0, 0.3871], ["S", "4i", 0.2928, 0, 0.2402]], "relaxed_in": "r²SCAN+rVV10", "starting_structure": "a guess, made by putting other elements into another crystal's structure, with its cell estimated from like compounds, by learned potentials and a fit to DFT's volumes"}, "values": {"sites": {"Fr": {"Vzz_1e21_V_per_m2": 4.37, "asymmetry": 0.1}, "Rb": {"Vzz_1e21_V_per_m2": -2.13, "asymmetry": 0.62, "isotope": "87Rb", "quadrupole_coupling_size_MHz": 6.89, "highest_NQR_line_MHz": 3.66}, "V": {"Vzz_1e21_V_per_m2": 5.59, "asymmetry": 0.62, "Vzz_axis": "at 34° to its shortest bond (to S)", "isotope": "51V", "quadrupole_coupling_size_MHz": 7.03, "highest_NQR_line_MHz": 1.45}, "S1": {"Vzz_1e21_V_per_m2": -1.88, "asymmetry": 0.9, "isotope": "33S", "quadrupole_coupling_size_MHz": 3.16, "highest_NQR_line_MHz": 1.78}, "S2": {"Vzz_1e21_V_per_m2": 2.05, "asymmetry": 0.54, "isotope": "33S", "quadrupole_coupling_size_MHz": 3.44, "highest_NQR_line_MHz": 1.8}, "S3": {"Vzz_1e21_V_per_m2": 1.49, "asymmetry": 0.96, "isotope": "33S", "quadrupole_coupling_size_MHz": 2.5, "highest_NQR_line_MHz": 1.43}}}, "ground_state": {"method": "r²SCAN+rVV10", "program": "dft", "energy_above_hull_meV_per_atom": 0, "magnetic_order": "none"}, "notes_on_the_results": {"notes": ["By Löwdin's projections, V's d orbitals hold 3.78 electrons, and dxy + dx²−y² − (dxz + dyz)/2 − dz² is +0.46, with z along the axis of Vzz. These counts move charge from anions to cations, so they compare only between sites with like neighbours, and to about 0.03 electron. A positive imbalance makes Vzz more positive, but uneven p orbitals, which aren't counted, often outweigh it.", "Where the asymmetry is near 1, Vzz's sign and axis say little.", "The remaining notes are on the crystal's structure and ground state.", "The crystal's relaxation began in space group P-1 with 12 atoms in the primitive cell, and ended within 0.03 Å of the higher symmetry of space group C2/m.", "At its size, the gap in r²SCAN+rVV10 is typically 20 to 40% too narrow, by our tests, and can be under half the real one."]}, "run_times": {"this_property": ["r²SCAN+rVV10 single point with electric field gradients (12 atoms, 120 k-points): 23 s on 16 vCPUs (Intel Xeon).", "r²SCAN+rVV10 single point (12 atoms, 120 k-points): 34 s on 16 vCPUs (Intel Xeon).", "Together these used 15 vCPU-minutes."]}}